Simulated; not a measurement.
{"formula": "BaCu3Ge2", "space_group": "C2/m", "property": "optical response and colour of a metal", "method": {"name": "r²SCAN", "program": "dft", "known_error": "In our tests on 21 metals, its reflectance near 633 nm missed the measured one by 4 percentage points in the median, but by 19 to 28 in copper, TiN and AuAl₂, and in an earlier test by 38 in VN."}, "notes": ["The spectrum is that of independent particles, without local fields or spin–orbit coupling. The free electrons' damping isn't calculated, but taken as 0.1 eV. The transitions between bands are smeared by 0.1 eV, and their lifetimes, which would smooth peaks and dips, are left out.", "A reflectance is a flat surface's at normal incidence, and the colour is that of its mirror reflection in daylight. They and ε are means over polarisations. The film is free-standing and has that mean ε, and the sunlight is AM1.5G. The sphere is far smaller than the wavelength, and a value for a range is a mean over photon energy.", "r²SCAN puts the filled d bands of Cu too high, so any transitions from them begin too low, in a true metal by some tenths of an eV.", "The lowest plasmon is taken as the first energy at which ε₁ rises through zero with an ε₂ under 2, or under 5 if that zero is sharp. The strongest peak of energy loss can lie far higher. Over 8 eV ε₁ often grazes zero, so the plasmon can be many eV wide, and another zero could have counted. Its energy hasn't been tested against measurement."], "values": {"unscreened_plasma_energy_of_free_electrons_eV": 4.12, "least_unscreened_plasma_energy_over_polarisations_eV": 2.34, "polarisation_of_plasmon_and_onset": "in the direction in which the crystal conducts best", "lowest_plasmon_eV": 12.24, "interband_onset_eV": null, "reflectance_percent": {"450 nm": 45, "550 nm": 51, "633 nm": 53, "650 nm": 54}, "permittivity_at_633_nm": {"ε1": -2.4, "ε2": 16}, "interband_ε2": {"0.5 eV": 28, "0.75 eV": 29, "1 eV": 24, "1.25 eV": 20, "1.5 eV": 23, "2 eV": 16, "3 eV": 10, "5 eV": 7.3}, "plasmonic_quality_−ε1/ε2_at_633_nm": 0.15, "colour_CIELAB": {"L*": 76, "a*": 1, "b*": 6, "C*": 6}, "sunlight_absorbed_by_an_opaque_piece_percent": 44, "daylight_through_a_10_nm_film_percent": 32, "width_of_hyperbolic_range_eV": 0.0, "absorption_of_a_small_sphere_in_water_um2_per_um3": {"400 to 700 nm": 20, "700 to 1350 nm": 5.9}, "mean_interband_ε2_from_800_to_2500_nm": 24}, "structure": {"cell": {"a": 16.015, "b": 4.147, "c": 7.471, "beta": 112.96}, "sites": [["Ba", "4i", 0.1521, 0, 0.0718], ["Cu", "4i", 0.0257, 0, 0.3679], ["Cu", "4i", 0.3085, 0, 0.5404], ["Cu", "4i", 0.4171, 0, 0.3746], ["Ge", "4i", 0.1778, 0, 0.636], ["Ge", "4i", 0.4728, 0, 0.7867]], "relaxed_in": "r²SCAN", "starting_structure": "a calculated one from the Alexandria database"}, "ground_state": {"method": "r²SCAN", "program": "dft", "energy_above_hull_meV_per_atom": 54, "magnetic_order": "none"}, "notes_on_the_results": {"notes": ["The free electrons' plasma energy is 4.12 eV (5.9 along b, 3.2 nearly perpendicular to the bc plane and 2.3 at 5° from c). The plasmon is given for light polarised in the direction in which the crystal conducts best. That polarisation's ε₁ first rises through zero at 3.91 eV, but with an ε₂ of 8.1 that is too damped to count as a plasmon. The lowest zero that is sharp, or has little loss, is the plasmon at 12.24 eV.", "For light polarised in the direction in which the crystal conducts best, the ε₂ of the transitions between bands is already over 1 at 0.3 eV, the lowest energy that is looked at, so no onset is given. A clear window, in which it stays under 1 just above the plasmon, is looked for only where the plasmon lies under 5 eV.", "At 633 nm, by axis, ε is −5.4 + 22i at 17° from c, −4.3 + 11i along b and 2.6 + 15i at 40° from a. Depending on the polarisation, the reflectance runs from 46 to 60%, a contrast of 14 points.", "The absorption of a small sphere of it in water has no strong, clear peak between 0.5 and 5 eV, but rises to 70 μm² per μm³ by 5 eV. The sphere's plasmon needs ε₁ near −3.5 and a small ε₂.", "From 0.37 eV to 3.43 eV, ε₁ is negative for one polarisation and positive for another, and that is the widest of several such stretches. But to count as hyperbolic it has to be larger in size than ε₂ in both, and no such range is 0.05 eV wide. Within that stretch it comes nearest at 0.78 eV, where ε is −51 + 30i along b and 21 + 33i at 17° from c."]}, "run_times": {"this_property": ["r²SCAN single point with independent-particle optics (12 atoms, 288 k-points, 174 bands, k·p interpolation between the k-points): 68 s on 16 vCPUs (Intel Xeon)."]}}